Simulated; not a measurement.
{"series": "Core levels of the products of the adsorption of Si2Cl6 on hydroxylated amorphous oxides", "what_changes": "the oxide", "about": "These values are gathered from the members' own records, and the series may have further members that aren't given here. A pair of members is compared in the methods that have both. The methods disagree on it if two put it in opposite orders, each by more than any stated margin, and it's otherwise too close to tell if one is within that margin. Signs are counted likewise. A percentage is null where the mean size is within the margin. Agreement between methods doesn't show that they're right.", "quantities": [{"quantity": "Si 2p3/2 binding energy from the clean face's vacuum level, in eV", "methods_and_checks": ["Plane-wave PAW DFT in VASP 6.6.1, as the difference of total energies with and without a core hole, corrected on a surface for the hole's periodic images. Each functional takes the same structure, which r²SCAN+rVV10 in our DFT code relaxed, mostly from a learned potential's proposal. Each element's binding energies are tied to one measured line, so the functionals' agreement on their size shows little, and it's their changes between members that test them. The runs have a frozen core, and on our test molecules r²SCAN's 2p shifts of Al, Si, P and S were on average 6 to 7% larger than all-electron PySCF's, by up to 0.6 eV, and some metals' were off by as large a share or more. A small shift whose initial- and final-state parts nearly cancel can be off by a larger one. A member with unlike atoms of an element gives the sort that its note names. Unless the quantity names an element, that atom can be of another element from one member to the next, as the one that binds comes first. Outside metals each face has its own zero, its vacuum level, so a change of binding energy between faces includes that of their potentials, and spectra wouldn't show it as it stands. Members can differ in their site and coverage, and their own records have the known errors."], "members": [{"member": "amorphous InGaZnO₄ with 6.9 OH per nm²", "note": "2p3/2 of Si in Cl5Si2, bonded to 2 Cl and Si, and to O of the surface; its sort is unchecked against measurements", "r²SCAN": 107.43, "HSE06": 107.58, "PBEsol": 107.25}, {"member": "amorphous HfO₂ with 6.7 OH per nm²", "note": "2p3/2 of Si in Cl5Si2, bonded to 2 Cl and Si, and to O of the surface; its sort is unchecked against measurements", "r²SCAN": 106.88, "HSE06": 106.99, "PBEsol": 106.73}], "agreement": {"margin": 0.1, "all methods": {"on_each_member's_sign": {"agree": 2, "disagree": 0}, "on_each_pair's_order": {"agree": 1, "disagree": 0}}, "HSE06 against r²SCAN": {"on_each_member's_sign": {"agree": 2, "disagree": 0}, "on_each_pair's_order": {"agree": 1, "disagree": 0}, "mean_difference": 0.13, "mean_absolute_difference_as_percent_of_the_mean_size": 0.1, "mean_absolute_difference_in_changes_between_members_as_percent_of_their_mean_size": 7.3}, "PBEsol against r²SCAN": {"on_each_member's_sign": {"agree": 2, "disagree": 0}, "on_each_pair's_order": {"agree": 1, "disagree": 0}, "mean_difference": -0.165, "mean_absolute_difference_as_percent_of_the_mean_size": 0.2, "mean_absolute_difference_in_changes_between_members_as_percent_of_their_mean_size": 5.5}}}, {"quantity": "shift from free Si2Cl6's Si bonded to 3 Cl and Si, in eV", "methods_and_checks": ["Plane-wave PAW DFT in VASP 6.6.1, as the difference of total energies with and without a core hole, corrected on a surface for the hole's periodic images. Each functional takes the same structure, which r²SCAN+rVV10 in our DFT code relaxed, mostly from a learned potential's proposal. Each element's binding energies are tied to one measured line, so the functionals' agreement on their size shows little, and it's their changes between members that test them. The runs have a frozen core, and on our test molecules r²SCAN's 2p shifts of Al, Si, P and S were on average 6 to 7% larger than all-electron PySCF's, by up to 0.6 eV, and some metals' were off by as large a share or more. A small shift whose initial- and final-state parts nearly cancel can be off by a larger one. A member with unlike atoms of an element gives the sort that its note names. Unless the quantity names an element, that atom can be of another element from one member to the next, as the one that binds comes first. Outside metals each face has its own zero, its vacuum level, so a change of binding energy between faces includes that of their potentials, and spectra wouldn't show it as it stands. Members can differ in their site and coverage, and their own records have the known errors."], "members": [{"member": "amorphous InGaZnO₄ with 6.9 OH per nm²", "note": "2p3/2 of Si in Cl5Si2, bonded to 2 Cl and Si, and to O of the surface; counted from free Si2Cl6's Si bonded to 3 Cl and Si; its sort is unchecked against measurements", "r²SCAN": -1.75, "HSE06": -1.71, "PBEsol": -1.8}, {"member": "amorphous HfO₂ with 6.7 OH per nm²", "note": "2p3/2 of Si in Cl5Si2, bonded to 2 Cl and Si, and to O of the surface; counted from free Si2Cl6's Si bonded to 3 Cl and Si; its sort is unchecked against measurements", "r²SCAN": -2.3, "HSE06": -2.3, "PBEsol": -2.32}], "agreement": {"margin": 0.1, "all methods": {"on_each_member's_sign": {"agree": 2, "disagree": 0}, "on_each_pair's_order": {"agree": 1, "disagree": 0}}, "HSE06 against r²SCAN": {"on_each_member's_sign": {"agree": 2, "disagree": 0}, "on_each_pair's_order": {"agree": 1, "disagree": 0}, "mean_difference": 0.02, "mean_absolute_difference_as_percent_of_the_mean_size": 1.0, "mean_absolute_difference_in_changes_between_members_as_percent_of_their_mean_size": 7.3}, "PBEsol against r²SCAN": {"on_each_member's_sign": {"agree": 2, "disagree": 0}, "on_each_pair's_order": {"agree": 1, "disagree": 0}, "mean_difference": -0.035, "mean_absolute_difference_as_percent_of_the_mean_size": 1.7, "mean_absolute_difference_in_changes_between_members_as_percent_of_their_mean_size": 5.5}}}, {"quantity": "Cl 2p3/2 binding energy from the clean face's vacuum level, in eV", "methods_and_checks": ["Plane-wave PAW DFT in VASP 6.6.1, as the difference of total energies with and without a core hole, corrected on a surface for the hole's periodic images. Each functional takes the same structure, which r²SCAN+rVV10 in our DFT code relaxed, mostly from a learned potential's proposal. Each element's binding energies are tied to one measured line, so the functionals' agreement on their size shows little, and it's their changes between members that test them. The runs have a frozen core, and on our test molecules r²SCAN's 2p shifts of Al, Si, P and S were on average 6 to 7% larger than all-electron PySCF's, by up to 0.6 eV, and some metals' were off by as large a share or more. A small shift whose initial- and final-state parts nearly cancel can be off by a larger one. A member with unlike atoms of an element gives the sort that its note names. Unless the quantity names an element, that atom can be of another element from one member to the next, as the one that binds comes first. Outside metals each face has its own zero, its vacuum level, so a change of binding energy between faces includes that of their potentials, and spectra wouldn't show it as it stands. Members can differ in their site and coverage, and their own records have the known errors."], "members": [{"member": "amorphous InGaZnO₄ with 6.9 OH per nm²", "note": "2p3/2 of Cl, bonded to Ga of the surface; its sort is unchecked against measurements", "r²SCAN": 203.52, "HSE06": 203.54, "PBEsol": 203.48}, {"member": "amorphous HfO₂ with 6.7 OH per nm²", "note": "2p3/2 of Cl in Cl5Si2, bonded to Si; its sort is unchecked against measurements", "r²SCAN": 204.75, "HSE06": 204.76, "PBEsol": 204.67}], "agreement": {"margin": 0.1, "all methods": {"on_each_member's_sign": {"agree": 2, "disagree": 0}, "on_each_pair's_order": {"agree": 1, "disagree": 0}}, "HSE06 against r²SCAN": {"on_each_member's_sign": {"agree": 2, "disagree": 0}, "on_each_pair's_order": {"agree": 1, "disagree": 0}, "mean_difference": 0.015, "mean_absolute_difference_as_percent_of_the_mean_size": 0.0, "mean_absolute_difference_in_changes_between_members_as_percent_of_their_mean_size": 0.8}, "PBEsol against r²SCAN": {"on_each_member's_sign": {"agree": 2, "disagree": 0}, "on_each_pair's_order": {"agree": 1, "disagree": 0}, "mean_difference": -0.06, "mean_absolute_difference_as_percent_of_the_mean_size": 0.0, "mean_absolute_difference_in_changes_between_members_as_percent_of_their_mean_size": 3.3}}}, {"quantity": "shift from free Si2Cl6's Cl bonded to Si, in eV", "methods_and_checks": ["Plane-wave PAW DFT in VASP 6.6.1, as the difference of total energies with and without a core hole, corrected on a surface for the hole's periodic images. Each functional takes the same structure, which r²SCAN+rVV10 in our DFT code relaxed, mostly from a learned potential's proposal. Each element's binding energies are tied to one measured line, so the functionals' agreement on their size shows little, and it's their changes between members that test them. The runs have a frozen core, and on our test molecules r²SCAN's 2p shifts of Al, Si, P and S were on average 6 to 7% larger than all-electron PySCF's, by up to 0.6 eV, and some metals' were off by as large a share or more. A small shift whose initial- and final-state parts nearly cancel can be off by a larger one. A member with unlike atoms of an element gives the sort that its note names. Unless the quantity names an element, that atom can be of another element from one member to the next, as the one that binds comes first. Outside metals each face has its own zero, its vacuum level, so a change of binding energy between faces includes that of their potentials, and spectra wouldn't show it as it stands. Members can differ in their site and coverage, and their own records have the known errors."], "members": [{"member": "amorphous InGaZnO₄ with 6.9 OH per nm²", "note": "2p3/2 of Cl, bonded to Ga of the surface; counted from free Si2Cl6's Cl bonded to Si; its sort is unchecked against measurements", "r²SCAN": -2.94, "HSE06": -2.92, "PBEsol": -2.94}, {"member": "amorphous HfO₂ with 6.7 OH per nm²", "note": "2p3/2 of Cl in Cl5Si2, bonded to Si; counted from free Si2Cl6's Cl bonded to Si; its sort is unchecked against measurements", "r²SCAN": -1.71, "HSE06": -1.7, "PBEsol": -1.75}], "agreement": {"margin": 0.1, "all methods": {"on_each_member's_sign": {"agree": 2, "disagree": 0}, "on_each_pair's_order": {"agree": 1, "disagree": 0}}, "HSE06 against r²SCAN": {"on_each_member's_sign": {"agree": 2, "disagree": 0}, "on_each_pair's_order": {"agree": 1, "disagree": 0}, "mean_difference": 0.015, "mean_absolute_difference_as_percent_of_the_mean_size": 0.6, "mean_absolute_difference_in_changes_between_members_as_percent_of_their_mean_size": 0.8}, "PBEsol against r²SCAN": {"on_each_member's_sign": {"agree": 2, "disagree": 0}, "on_each_pair's_order": {"agree": 1, "disagree": 0}, "mean_difference": -0.02, "mean_absolute_difference_as_percent_of_the_mean_size": 0.9, "mean_absolute_difference_in_changes_between_members_as_percent_of_their_mean_size": 3.3}}}, {"quantity": "shift from the substrate's own line, of a surface atom that the species has changed, in eV", "methods_and_checks": ["Plane-wave PAW DFT in VASP 6.6.1, as the difference of total energies with and without a core hole, corrected on a surface for the hole's periodic images. Each functional takes the same structure, which r²SCAN+rVV10 in our DFT code relaxed, mostly from a learned potential's proposal. Each element's binding energies are tied to one measured line, so the functionals' agreement on their size shows little, and it's their changes between members that test them. The runs have a frozen core, and on our test molecules r²SCAN's 2p shifts of Al, Si, P and S were on average 6 to 7% larger than all-electron PySCF's, by up to 0.6 eV, and some metals' were off by as large a share or more. A small shift whose initial- and final-state parts nearly cancel can be off by a larger one. A member with unlike atoms of an element gives the sort that its note names. Unless the quantity names an element, that atom can be of another element from one member to the next, as the one that binds comes first. Outside metals each face has its own zero, its vacuum level, so a change of binding energy between faces includes that of their potentials, and spectra wouldn't show it as it stands. Members can differ in their site and coverage, and their own records have the known errors."], "members": [{"member": "amorphous InGaZnO₄ with 6.9 OH per nm²", "note": "1s of surface O bonded to Zn and Ga, and to Si of the species; its sort is unchecked against measurements", "r²SCAN": 1.9, "HSE06": 1.91, "PBEsol": 1.81}, {"member": "amorphous HfO₂ with 6.7 OH per nm²", "note": "1s of surface O bonded to Hf, and to Si of the species; its sort is unchecked against measurements", "r²SCAN": 1.3, "HSE06": 1.28, "PBEsol": 1.2}], "agreement": {"margin": 0.1, "all methods": {"on_each_member's_sign": {"agree": 2, "disagree": 0}, "on_each_pair's_order": {"agree": 1, "disagree": 0}}, "HSE06 against r²SCAN": {"on_each_member's_sign": {"agree": 2, "disagree": 0}, "on_each_pair's_order": {"agree": 1, "disagree": 0}, "mean_difference": -0.005, "mean_absolute_difference_as_percent_of_the_mean_size": 0.9, "mean_absolute_difference_in_changes_between_members_as_percent_of_their_mean_size": 5.0}, "PBEsol against r²SCAN": {"on_each_member's_sign": {"agree": 2, "disagree": 0}, "on_each_pair's_order": {"agree": 1, "disagree": 0}, "mean_difference": -0.095, "mean_absolute_difference_as_percent_of_the_mean_size": 5.9, "mean_absolute_difference_in_changes_between_members_as_percent_of_their_mean_size": 1.7}}}]}